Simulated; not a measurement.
{"formula": "Tl2BiAsTe4", "space_group": "P2/m", "property": "orbital make-up of the electronic states", "method": {"name": "r²SCAN+rVV10, with Löwdin's projections of the states", "program": "our DFT code", "known_error": "In our tests on 61 crystals, our DFT code and VASP agreed within 0.05 eV on a centre and 1 point on a share nine times in ten, but another choice of orbitals often changes a share by 10 to 60% of itself, and typically moves a centre by 0.1 eV, or by 0.3 for an early metal's d and 0.7 for a metal's p."}, "notes": ["Our DFT code projects the states on free atoms' orbitals, made orthogonal by Löwdin's method, and our own script averages over energy, so counts and shares are approximate.", "A shell's centre is the mean energy of the middle 80% of its filled states, over all its element's atoms, and its marks are the means around their 10% and 90% points. Its count includes its share of the bonds, so a formally empty shell has one too.", "Energies are from the valence-band top, and states are counted down to −17 eV. A shell may have gaps between its marks, so its centre is a mean and needn't be a level. Weight in a distant band can pull a mark far out, and the centre too.", "The shares of the highest filled and the lowest empty state are means over any states that are degenerate with them. Those within 0.3 eV can differ, since a flatter band nearby can outweigh that state.", "The rest of the states lies in shells that aren't named, such as most elements' outer s, or in no orbital, as between the atoms.", "These states are calculated without spin–orbit coupling, which would split Bi 6p, Te 5p and Tl 6p, and could mix or swap the make-up of the band edges.", "The remaining notes are on the crystal's structure and ground state.", "Without spin–orbit coupling, the gap in r²SCAN+rVV10 of a compound of Pb, Bi or Po can be far wider than the real one, as it is in PbTe and Bi₂Te₃.", "With spin–orbit coupling a gap in r²SCAN+rVV10 is usually too narrow, so it needn't be nearer the real one than the gap without."], "structure": {"cell": {"a": 7.628, "b": 4.381, "c": 8.19, "beta": 107.91}, "sites": [["Tl", "1a", 0, 0, 0], ["Tl", "1e", 0.5, 0.5, 0], ["Bi", "1f", 0, 0.5, 0.5], ["As", "1g", 0.5, 0, 0.5], ["Te", "2m", 0.257, 0, 0.7195], ["Te", "2n", 0.28, 0.5, 0.2911]], "relaxed_in": "r²SCAN+rVV10", "starting_structure": "a calculated one, made by putting other elements into a structure from the Materials Project or the Crystallography Open Database and relaxing it with the learned potential PET-OMat"}, "values": {"filled_shells": {"Tl 6s": {"electrons_per_atom": 1.9, "centre_eV": -5.3, "lower_mark_eV": -6.7, "upper_mark_eV": -1.2}, "Tl 6p": {"electrons_per_atom": 1.2, "centre_eV": null, "lower_mark_eV": null, "upper_mark_eV": -1.3}, "Bi 6s": {"electrons_per_atom": 2.0, "centre_eV": -10.9, "lower_mark_eV": -13.1, "upper_mark_eV": -4.3}, "Bi 6p": {"electrons_per_atom": 2.6, "centre_eV": -3.83, "lower_mark_eV": -9.4, "upper_mark_eV": -1.9}, "As 4s": {"electrons_per_atom": 2.0, "centre_eV": -10.81, "lower_mark_eV": -13.3, "upper_mark_eV": -3.6}, "As 4p": {"electrons_per_atom": 2.9, "centre_eV": -4.02, "lower_mark_eV": -8.6, "upper_mark_eV": -2.3}, "Te 5s": {"electrons_per_atom": 1.8, "centre_eV": -11.06, "lower_mark_eV": -12.8, "upper_mark_eV": -7.7}, "Te 5p": {"electrons_per_atom": 4.3, "centre_eV": -2.53, "lower_mark_eV": -5.8, "upper_mark_eV": -0.9}}, "shares_within_0.3_eV_of_the_valence_band_top_percent": {"Te 5p": 59, "Tl 6s": 20, "Bi 6p": 7, "As 4p": 5, "Te 5s": 3, "Tl 6p": 2, "Bi 6s": 2, "the rest": 2}, "shares_within_0.3_eV_of_the_conduction_band_bottom_percent": {"As 4p": 35, "Tl 6p": 22, "Te 5p": 21, "Te 5s": 13, "Bi 6p": 5, "Tl 6s": 1, "the rest": 3}, "shares_of_the_highest_filled_state_percent": {"Te 5p": 64, "Tl 6s": 24, "Bi 6p": 4, "As 4p": 2, "Te 5s": 2, "Tl 6p": 1, "Bi 6s": 1, "the rest": 2}, "shares_of_the_lowest_empty_state_percent": {"As 4p": 40, "Tl 6p": 18, "Te 5s": 18, "Te 5p": 12, "Bi 6p": 9, "the rest": 2}}, "ground_state": {"method": "r²SCAN+rVV10", "program": "our DFT code", "energy_above_hull_meV_per_atom": 27, "magnetic_order": "none"}, "notes_on_the_results": {"notes": ["Part of Tl 6p lies far down, among the s bands, which pull its lower mark down to −11.7 eV, and can pull its centre too, which comes out at −4.19 eV, so neither is given as a value."]}, "run_times": {"this_property": ["Our DFT code, r²SCAN+rVV10 single point with density of states (8 atoms, 112 k-points, 728-point k-mesh for the density of states): 69 s on 16 vCPUs (Intel Xeon)."]}}